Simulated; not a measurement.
{"formula": "ScAl2Ge", "space_group": "I4/mmm", "property": "orbital make-up of the electronic states", "method": {"name": "r²SCAN, with Löwdin's projections of the states", "program": "our DFT code", "known_error": "In our tests on 61 crystals, our DFT code and VASP agreed within 0.05 eV on a centre and 1 point on a share nine times in ten, but another choice of orbitals often changes a share by 10 to 60% of itself, and typically moves a centre by 0.1 eV, or by 0.3 for an early metal's d and 0.7 for a metal's p."}, "notes": ["Our DFT code projects the states on free atoms' orbitals, made orthogonal by Löwdin's method, and our own script averages over energy, so counts and shares are approximate.", "A shell's centre is the mean energy of the middle 80% of its filled states, over all its element's atoms, and its marks are the means around their 10% and 90% points. Its count includes its share of the bonds, so a formally empty shell has one too.", "Energies are from the Fermi level, and states are counted down to −17 eV. A shell may have gaps between its marks, so its centre is a mean and needn't be a level. Weight in a distant band can pull a mark far out, and the centre too.", "Densities of states are of both spins, and are converged to about 5%, except beside narrow peaks and in dips. Those at the Fermi level are averaged over about 0.1 eV, so beside a steep edge they take in its tail.", "The rest of the states lies in shells that aren't named, such as most elements' outer s, or in no orbital, as between the atoms. Most metals' empty p shells aren't projected on, so their neighbours' counts and shares take in part of that weight.", "The d shell of Sc is wide enough to take in part of the neighbours' states, so its weight in the filled states and at the Fermi level can be too high."], "values": {"filled_shells": {"Sc 3d": {"electrons_per_atom": 2.2, "centre_eV": -1.99, "lower_mark_eV": -6.2, "upper_mark_eV": -0.4}, "Al 3p": {"electrons_per_atom": 2.1, "centre_eV": -3.58, "lower_mark_eV": -8.9, "upper_mark_eV": -0.7}, "Ge 4s": {"electrons_per_atom": 1.4, "centre_eV": -8.25, "lower_mark_eV": -10.5, "upper_mark_eV": -2.9}, "Ge 4p": {"electrons_per_atom": 2.7, "centre_eV": -3.31, "lower_mark_eV": -6.6, "upper_mark_eV": -1.0}}, "states_at_the_fermi_level_per_eV_per_atom": 0.26, "mean_states_per_eV_per_atom_in_ranges_from_the_fermi_level": {"−1.5 to 0 eV": 0.46, "−0.3 to 0 eV": 0.32, "0 to 0.3 eV": 0.24, "0 to 1.5 eV": 0.35}, "shares_at_the_fermi_level_percent": {"Sc 3d": 43, "Al 3p": 32, "Ge 4p": 14, "Ge 4s": 2, "the rest": 9}, "states_at_the_fermi_level_per_eV_per_atom_of_its_element": {"Sc 3d": 0.45, "Al 3p": 0.17, "Ge 4s": 0.019, "Ge 4p": 0.15}}, "structure": {"cell": {"a": 3.877, "c": 9.22}, "sites": [["Sc", "2a", 0, 0, 0], ["Al", "4d", 0, 0.5, 0.25], ["Ge", "2b", 0, 0, 0.5]], "relaxed_in": "r²SCAN", "starting_structure": "a calculated one from the Alexandria database"}, "ground_state": {"method": "r²SCAN", "program": "our DFT code", "energy_above_hull_meV_per_atom": 44, "magnetic_order": "none"}, "notes_on_the_results": {"notes": ["Within 1.5 eV of the Fermi level the density of states, per eV and atom and averaged over about 0.1 eV, is highest (0.54) at +1.20 eV. Within 1.5 eV of the Fermi level it is lowest (0.23) at +0.30 eV."]}, "run_times": {"this_property": ["Our DFT code, r²SCAN single point with density of states (4 atoms, 10×10×10 k-mesh, 18×18×18 k-mesh for the density of states): 16 s on 4 vCPUs (AMD EPYC)."]}}